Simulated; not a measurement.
{"material": "amorphous Sb₄₉Te₃₂S₁₉", "nominal_atomic_percent": {"S": 19.0, "Sb": 49.0, "Te": 32.0}, "how_its_cells_were_made": "A learned potential (a NEP) cooled 6 melts of about 100 atoms (starting temperature 1200 K) at 0.7 to 2.1 K/ps, under 0.3 GPa, and another, PET-MAD, annealed them. VASP, in r²SCAN+rVV10 without spin, then relaxed each glass's atoms and volume at 0 K. The melts were cooled under a load, which was chosen to bring six trial glasses near their measured densities. So fast a quench leaves more disorder than a real glass has, and the composition may really crystallise or unmix.", "cell": "Number 5 of 6. One cell's values scatter about the glass's.", "atoms_in_the_cell": {"S": 19, "Sb": 48, "Te": 31}, "structure": {"method": "A learned potential's quench, last relaxed in r²SCAN+rVV10 by our DFT code.", "cubic_cell_side_angstrom": 14.662, "positions_angstrom": {"S": [[4.21, 12.49, 8.23], [12.04, 1.52, 5.48], [1.93, 6.68, 8.0], [8.7, 0.61, 4.33], [3.28, 9.37, 13.24], [3.97, 0.34, 10.39], [0.04, 8.46, 13.44], [6.04, 10.78, 14.48], [12.18, 6.25, 13.64], [7.16, 4.03, 8.22], [3.27, 13.66, 2.62], [14.41, 13.62, 1.03], [5.36, 5.04, 5.22], [6.42, 12.3, 2.92], [0.38, 4.11, 3.25], [8.98, 5.36, 12.01], [14.17, 5.0, 10.37], [0.6, 1.31, 10.61], [0.03, 3.76, 6.94]], "Sb": [[13.37, 4.6, 4.97], [2.59, 14.48, 13.97], [2.59, 2.0, 11.99], [8.33, 9.88, 7.98], [2.05, 0.64, 8.75], [5.3, 0.46, 2.71], [1.59, 1.48, 1.51], [9.83, 14.01, 6.13], [5.42, 14.53, 14.4], [7.12, 3.42, 5.78], [9.88, 2.35, 14.47], [1.35, 8.59, 6.48], [9.95, 5.41, 14.47], [12.04, 8.79, 13.66], [2.65, 5.68, 11.69], [2.73, 13.19, 5.01], [8.46, 11.26, 14.16], [13.72, 14.39, 13.38], [5.63, 8.87, 12.93], [2.14, 8.53, 11.19], [5.54, 1.87, 9.02], [3.79, 9.3, 3.01], [8.63, 12.89, 1.95], [7.12, 11.07, 5.0], [14.18, 5.94, 8.09], [11.7, 4.89, 10.59], [13.85, 5.2, 1.3], [0.36, 10.72, 14.56], [10.28, 8.36, 3.37], [9.92, 2.71, 3.9], [12.52, 11.11, 7.25], [13.74, 11.8, 12.13], [3.41, 3.51, 5.5], [5.43, 5.92, 8.43], [13.42, 13.76, 4.99], [10.7, 10.69, 9.47], [10.39, 14.38, 10.73], [5.22, 1.2, 5.94], [13.97, 7.5, 4.71], [12.25, 13.74, 2.2], [6.52, 8.76, 2.19], [7.3, 2.49, 11.44], [4.78, 11.59, 10.38], [1.46, 12.5, 8.49], [12.28, 2.11, 7.85], [8.75, 7.69, 11.36], [2.85, 5.48, 14.57], [1.12, 7.46, 1.18]], "Te": [[11.48, 8.16, 5.95], [11.03, 4.69, 7.84], [7.78, 14.44, 11.94], [3.9, 2.95, 2.33], [14.3, 9.44, 8.61], [0.95, 0.79, 5.23], [8.29, 7.13, 8.51], [11.25, 5.71, 2.62], [4.3, 8.98, 9.42], [9.45, 1.29, 8.31], [11.47, 8.14, 10.45], [11.01, 13.56, 13.66], [5.52, 2.56, 13.62], [0.6, 11.47, 4.35], [7.82, 7.25, 4.26], [7.88, 3.05, 1.87], [11.68, 2.12, 11.66], [7.61, 11.15, 10.39], [10.11, 11.62, 3.98], [7.24, 13.16, 6.9], [4.38, 10.27, 5.59], [5.46, 5.64, 11.3], [13.29, 13.44, 8.78], [9.21, 8.53, 14.64], [12.77, 10.09, 1.51], [1.76, 12.07, 11.28], [0.71, 3.31, 14.07], [3.43, 3.73, 8.53], [2.66, 6.81, 3.72], [5.74, 6.76, 0.31], [11.97, 2.0, 1.81]]}}, "density": {"method": "The volume that VASP's r²SCAN+rVV10 gave after the learned potential's quench.", "known_error": "It was about 4% under the measured density in 32 chalcogenide glasses and films.", "g_per_cm3": 5.48}, "thermal_conductivity": {"method": "Calculated by the harmonic theory of Allen and Feldman, in r²SCAN+rVV10 without spin, by our plane-wave PAW DFT code. That relaxed the cell's atoms again at its volume, to 0.003 eV/Å, and found its force constants by perturbation theory, at 300 eV and Γ. They were interpolated to 4×4×4 wavevectors. The long-ranged forces of the Born charges are left out in this cell, where the filled and empty levels at that k-point, which may be a defect's, lie within 0.5 eV, and the levels there are smeared by 0.05 eV. A mode's diffusivity sums its couplings to the others by the heat flux, and we gave that sum's delta function a Gaussian's standard deviation of 0.33 meV, which is four spacings of the lower half of the modes. The modes have Bose–Einstein statistics, and the structure is frozen at every temperature. Anharmonicity, the long free paths of sound waves, any electrons' heat and a film's interfaces are left out.", "known_error": "It usually reads low, and it failed its check on changes. For about 35 chalcogenide glasses and films at room temperature, it gave a median of about 0.75 of the measured value, and 0.6 to 1.15 for eight in ten. Most bulk selenides read about 0.7, as did Ge₂Sb₂Te₅, the best-measured film, while one laboratory's films and two Te-rich glasses mostly read high. It followed the changes among bulk Ge–Ga–Se glasses, but among like tellurides it did worse than assuming none. Other temperatures are unchecked, and many such glasses soften or crystallise below 600 K.", "at_300_k_w_per_m_k": 0.155, "along_x_y_and_z_at_300_k_w_per_m_k": [0.163, 0.146, 0.155], "by_temperature_w_per_m_k": {"100 K": 0.143, "150 K": 0.15, "200 K": 0.153, "250 K": 0.154, "300 K": 0.155, "400 K": 0.155, "500 K": 0.156, "600 K": 0.156}}, "notes_on_the_results": {"remarks": ["2 of the 6 melts showed Bragg peaks at first, and ended amorphous only when cooled again, faster."]}, "run_times": ["r²SCAN+rVV10 relaxation, perturbation theory and Allen–Feldman sums in our DFT code (98 atoms): 900 s on 16 vCPUs (AMD EPYC)."]}